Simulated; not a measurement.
{"formula": "HfCu4Ag", "space_group": "F-43m", "property": "optical response and colour of a metal", "method": {"name": "r²SCAN", "program": "dft", "known_error": "In our tests on 21 metals, its reflectance near 633 nm missed the measured one by 4 percentage points in the median, but by 19 to 28 in copper, TiN and AuAl₂, and in an earlier test by 38 in VN."}, "notes": ["The spectrum is that of independent particles, without local fields or spin–orbit coupling. The free electrons' damping isn't calculated, but taken as 0.1 eV. The transitions between bands are smeared by 0.1 eV, and their lifetimes, which would smooth peaks and dips, are left out.", "A reflectance is a flat surface's at normal incidence, and the colour is that of its mirror reflection in daylight. They and ε are means over polarisations. The film is free-standing and has that mean ε, and the sunlight is AM1.5G. The sphere is far smaller than the wavelength, and a value for a range is a mean over photon energy. The dip is the lowest clear local minimum from 390 to 750 nm, and its place is only rough.", "r²SCAN puts the filled d bands of Cu too high, so any transitions from them begin too low, in a true metal by some tenths of an eV.", "The lowest plasmon is taken as the first energy at which ε₁ rises through zero with an ε₂ under 2, or under 5 if that zero is sharp. The strongest peak of energy loss can lie far higher. Over 8 eV ε₁ often grazes zero, so the plasmon can be many eV wide, and another zero could have counted. Its energy hasn't been tested against measurement."], "values": {"unscreened_plasma_energy_of_free_electrons_eV": 4.41, "lowest_plasmon_eV": 10.19, "interband_onset_eV": null, "reflectance_percent": {"450 nm": 56, "550 nm": 58, "633 nm": 66, "650 nm": 67}, "permittivity_at_633_nm": {"ε1": -11, "ε2": 21}, "dip_in_reflectance": {"wavelength_nm": 490, "reflectance_percent": 52}, "interband_ε2": {"0.5 eV": 34, "0.75 eV": 50, "1 eV": 40, "1.25 eV": 28, "1.5 eV": 31, "2 eV": 19, "3 eV": 12, "5 eV": 7.0}, "plasmonic_quality_−ε1/ε2_at_633_nm": 0.5, "colour_CIELAB": {"L*": 81, "a*": 4, "b*": 3, "C*": 5}, "sunlight_absorbed_by_an_opaque_piece_percent": 39, "daylight_through_a_10_nm_film_percent": 24, "absorption_of_a_small_sphere_in_water_um2_per_um3": {"400 to 700 nm": 16, "700 to 1350 nm": 4.0}, "mean_interband_ε2_from_800_to_2500_nm": 38}, "structure": {"cell": {"a": 6.903}, "sites": [["Hf", "4a", 0, 0, 0], ["Cu", "16e", 0.6246, 0.6246, 0.6246], ["Ag", "4c", 0.25, 0.25, 0.25]], "relaxed_in": "r²SCAN", "starting_structure": "a calculated one from the Open Quantum Materials Database"}, "ground_state": {"method": "r²SCAN", "program": "dft", "energy_above_hull_meV_per_atom": 0, "magnetic_order": "none"}, "notes_on_the_results": {"notes": ["The mean ε₁ first rises through zero at 0.61 eV, but with an ε₂ of 49 that is too damped to count as a plasmon. The lowest zero that is sharp, or has little loss, is the plasmon at 10.19 eV.", "Up to 8 eV, the mean ε₂ of the transitions between bands has local peaks of 58 at 0.8 eV, 42 at 1.6 eV and 8.7 at 6.0 eV. It is already over 1 at 0.3 eV, the lowest energy that is looked at, so no onset is given. A clear window, in which it stays under 1 just above the plasmon, is looked for only where the plasmon lies under 5 eV.", "Between 0.5 and 5 eV, a small sphere of it in water absorbs with its most prominent peak at 4.80 eV, where its cross-section for each volume is 74 μm² per μm³ and ε is −1.6 + 6.3i. The sphere's plasmon needs ε₁ near −3.5 and a small ε₂."]}, "run_times": {"this_property": ["r²SCAN single point with independent-particle optics (6 atoms, 9×9×9 k-mesh, 93 bands, k·p interpolation between the k-points): 37 s on 4 vCPUs (AMD EPYC)."]}}